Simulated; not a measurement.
{"formula": "ScZr2Zn5", "space_group": "I4/mmm", "property": "optical response and colour of a metal", "method": {"name": "r²SCAN", "program": "dft", "known_error": "In our tests on 21 metals, its reflectance near 633 nm missed the measured one by 4 percentage points in the median, but by 19 to 28 in copper, TiN and AuAl₂, and in an earlier test by 38 in VN."}, "notes": ["The spectrum is that of independent particles, without local fields or spin–orbit coupling. The free electrons' damping isn't calculated, but taken as 0.1 eV. The transitions between bands are smeared by 0.1 eV, and their lifetimes, which would smooth peaks and dips, are left out.", "A reflectance is a flat surface's at normal incidence, and the colour is that of its mirror reflection in daylight. They and ε are means over polarisations. The film is free-standing and has that mean ε, and the sunlight is AM1.5G. The sphere is far smaller than the wavelength, and a value for a range is a mean over photon energy. The dip is the lowest clear local minimum from 390 to 750 nm, and its place is only rough.", "The lowest plasmon is taken as the first energy at which ε₁ rises through zero with an ε₂ under 2, or under 5 if that zero is sharp. The strongest peak of energy loss can lie far higher. Over 8 eV ε₁ often grazes zero, so the plasmon can be many eV wide, and another zero could have counted. Its energy hasn't been tested against measurement."], "values": {"unscreened_plasma_energy_of_free_electrons_eV": 3.25, "least_unscreened_plasma_energy_over_polarisations_eV": 2.51, "polarisation_of_plasmon_and_onset": "across c", "lowest_plasmon_eV": 14.51, "interband_onset_eV": null, "reflectance_percent": {"450 nm": 51, "550 nm": 53, "633 nm": 47, "650 nm": 48}, "permittivity_at_633_nm": {"ε1": 6.3, "ε2": 18}, "dip_in_reflectance": {"wavelength_nm": 630, "reflectance_percent": 47}, "interband_ε2": {"0.5 eV": 51, "0.75 eV": 40, "1 eV": 35, "1.25 eV": 25, "1.5 eV": 20, "2 eV": 18, "3 eV": 17, "5 eV": 8.7}, "colour_CIELAB": {"L*": 77, "a*": -4, "b*": 0, "C*": 4}, "sunlight_absorbed_by_an_opaque_piece_percent": 45, "daylight_through_a_10_nm_film_percent": 21, "width_of_hyperbolic_range_eV": 0.0, "absorption_of_a_small_sphere_in_water_um2_per_um3": {"400 to 700 nm": 12, "700 to 1350 nm": 5.6}, "mean_interband_ε2_from_800_to_2500_nm": 33}, "structure": {"cell": {"a": 4.468, "c": 13.642}, "sites": [["Sc", "2a", 0, 0, 0], ["Zr", "4e", 0, 0, 0.2602], ["Zn", "2b", 0, 0, 0.5], ["Zn", "8g", 0, 0.5, 0.1151]], "relaxed_in": "r²SCAN", "starting_structure": "a calculated one from the Alexandria database"}, "ground_state": {"method": "r²SCAN", "program": "dft", "energy_above_hull_meV_per_atom": 64, "magnetic_order": "none"}, "notes_on_the_results": {"notes": ["The free electrons' plasma energy is 3.25 eV (3.6 across c and 2.5 along c). The plasmon is given for light polarised across c, where the crystal conducts best. That polarisation's ε₁ first rises through zero at 1.43 eV, but with an ε₂ of 21 that is too damped to count as a plasmon. The lowest zero that is sharp, or has little loss, is the plasmon at 14.51 eV.", "For light polarised across c, the ε₂ of the transitions between bands is already over 1 at 0.3 eV, the lowest energy that is looked at, so no onset is given. A clear window, in which it stays under 1 just above the plasmon, is looked for only where the plasmon lies under 5 eV.", "At 633 nm, depending on the polarisation, it reflects 45% across c and 51% along c, a contrast of 6 points.", "The absorption of a small sphere of it in water has no strong, clear peak between 0.5 and 5 eV, but rises to 57 μm² per μm³ by 5 eV. The sphere's plasmon needs ε₁ near −3.5 and a small ε₂.", "From 0.42 eV to 1.42 eV, ε₁ is negative for one polarisation and positive for another, and that is the widest of several such stretches. But to count as hyperbolic it has to be larger in size than ε₂ in both, and no such range is 0.05 eV wide. Within that stretch it comes nearest at 1.04 eV, where ε is −8.7 + 33i across c and 15 + 39i along c."]}, "run_times": {"this_property": ["r²SCAN single point with independent-particle optics (8 atoms, 512 k-points, 105 bands, k·p interpolation between the k-points): 72 s on 4 vCPUs (AMD EPYC)."]}}